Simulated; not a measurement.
{"formula": "La3Pt4Ga2", "space_group": "C2/m", "property": "orbital make-up of the electronic states", "method": {"name": "r²SCAN, with Löwdin's projections of the states", "program": "our DFT code", "known_error": "In our tests on 61 crystals, our DFT code and VASP agreed within 0.05 eV on a centre and 1 point on a share nine times in ten, but another choice of orbitals often changes a share by 10 to 60% of itself, and typically moves a centre by 0.1 eV, or by 0.3 for an early metal's d and 0.7 for a metal's p."}, "notes": ["Our DFT code projects the states on free atoms' orbitals, made orthogonal by Löwdin's method, and our own script averages over energy, so counts and shares are approximate.", "A shell's centre is the mean energy of the middle 80% of its filled states, over all its element's atoms, and its marks are the means around their 10% and 90% points. Its count includes its share of the bonds, so a formally empty shell has one too.", "Energies are from the Fermi level, and states are counted down to −12 eV, or −17 for La 5d, Ga 4s and Ga 4p. A shell may have gaps between its marks, so its centre is a mean and needn't be a level. Weight in a distant band can pull a mark far out, and the centre too.", "Densities of states are of both spins, and are converged to about 5%, except beside narrow peaks and in dips. Those at the Fermi level are averaged over about 0.1 eV, so beside a steep edge they take in its tail.", "The rest of the states lies in shells that aren't named, such as most elements' outer s, or in no orbital, as between the atoms. Most metals' empty p shells aren't projected on, so their neighbours' counts and shares take in part of that weight.", "The d shell of La is wide enough to take in part of the neighbours' states, so its weight in the filled states and at the Fermi level can be too high.", "The f shell of La is empty in the free atom, so its count is mixed in from other states, and its weight in the filled states and at the Fermi level depends much on the projection.", "These states are calculated without spin–orbit coupling, which would split Pt 5d."], "caution": "The crystal's structure or ground state is in some doubt; see the notes after the results.", "values": {"filled_shells": {"La 5d": {"electrons_per_atom": 2.1, "centre_eV": -2.84, "lower_mark_eV": -5.8, "upper_mark_eV": -0.3}, "La 4f": {"electrons_per_atom": 0.2, "centre_eV": -2.28, "lower_mark_eV": -4.3, "upper_mark_eV": -0.2}, "Pt 5d": {"electrons_per_atom": 9.0, "centre_eV": -3.31, "lower_mark_eV": -4.5, "upper_mark_eV": -2.1}, "Ga 4s": {"electrons_per_atom": 1.2, "centre_eV": -6.64, "lower_mark_eV": -8.3, "upper_mark_eV": -1.6}, "Ga 4p": {"electrons_per_atom": 2.0, "centre_eV": -3.05, "lower_mark_eV": -5.7, "upper_mark_eV": -0.3}}, "states_at_the_fermi_level_per_eV_per_atom": 0.79, "mean_states_per_eV_per_atom_in_ranges_from_the_fermi_level": {"−1.5 to 0 eV": 0.44, "−0.3 to 0 eV": 0.71, "0 to 0.3 eV": 0.66, "0 to 1.5 eV": 0.64}, "shares_at_the_fermi_level_percent": {"La 5d": 40, "Ga 4p": 25, "Pt 5d": 15, "La 4f": 5, "Ga 4s": 2, "the rest": 14}, "states_at_the_fermi_level_per_eV_per_atom_of_its_element": {"La 5d": 0.95, "La 4f": 0.11, "Pt 5d": 0.26, "Ga 4s": 0.056, "Ga 4p": 0.89}}, "structure": {"cell": {"a": 11.215, "b": 4.348, "c": 8.933, "beta": 113.69}, "sites": [["La", "2a", 0, 0, 0], ["La", "4i", 0.3644, 0, 0.3052], ["Pt", "4i", 0.0926, 0, 0.416], ["Pt", "4i", 0.2894, 0, 0.9253], ["Ga", "4i", 0.3352, 0, 0.6653]], "relaxed_in": "r²SCAN", "starting_structure": "a calculated one from the Alexandria database"}, "ground_state": {"method": "r²SCAN", "program": "our DFT code", "energy_above_hull_meV_per_atom": 18, "magnetic_order": "none"}, "notes_on_the_results": {"notes": ["Within 1.5 eV of the Fermi level the density of states, per eV and atom and averaged over about 0.1 eV, is highest (0.79) at the Fermi level. Within 1.5 eV of the Fermi level it is lowest (0.32) at −1.20 eV.", "The remaining notes are on the crystal's structure and ground state.", "Learned potentials relaxed some other structures of this formula and put them higher, and DFT didn't calculate them, so one may still be lower."]}, "run_times": {"this_property": ["Our DFT code, r²SCAN single point with density of states (9 atoms, 9×9×9 k-mesh, 17×17×17 k-mesh for the density of states): 2.0 min on 16 vCPUs (AMD EPYC)."]}}